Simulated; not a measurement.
{"formula": "CsXeF7", "space_group": "P2_13", "property": "piezoelectric response", "method": {"name": "r²SCAN, from the Berry phases and stresses of strained cells, the Born charges and the vibrations at Γ, at 0 K", "program": "dft", "known_error": "In our tests of r²SCAN on three crystals like wurtzite, d₃₃ was 2 to 20% from the measured one, and a soft crystal's coefficients, or those whose electrons' and atoms' parts largely cancel, can be much further off."}, "notes": ["The coefficients are the independent ones of one domain, in Voigt's notation, with x along a and y in the plane of a and b. e is for a held strain, and d for a free crystal. Both change sign in the inverted crystal.", "The values leave out spin–orbit coupling.", "The remaining notes are on the crystal's structure and ground state.", "The gap of a halide in r²SCAN is typically 25 to 35% too narrow, by our tests.", "With spin–orbit coupling a gap in r²SCAN is usually too narrow, so it needn't be nearer the real one than the gap without."], "caution": "Some of these results are doubtful; see the notes after them.", "values": {"largest_longitudinal_e_C_per_m2": 0.08, "largest_longitudinal_d_pC_per_N": 5.6, "largest_shear_d_pC_per_N": 9.7, "size_of_hydrostatic_d_pC_per_N": 0.0, "largest_longitudinal_g_mV_m_per_N": 95.3, "largest_thickness_coupling_k2_percent": 0.4, "largest_shear_thickness_coupling_k2_percent": 1.2, "largest_clamped_film_e31f_C_per_m2": 0.08, "largest_harvesting_figure_GPa": 0.11, "e_C_per_m2": {"e14": -0.07}, "d_pC_per_N": {"d14": -9.7}, "elastic_constants_GPa": {"C11": 24.9, "C12": 11.6, "C44": 7.2}}, "structure": {"cell": {"a": 8.523}, "sites": [["Cs", "4a", 0.1008, 0.1008, 0.1008], ["Xe", "4a", 0.4024, 0.4024, 0.4024], ["F", "4a", 0.5432, 0.5432, 0.5432], ["F", "12b", 0.0868, 0.8208, 0.8464], ["F", "12b", 0.1082, 0.6986, 0.113]], "relaxed_in": "r²SCAN", "starting_structure": "a calculated one from the Materials Project"}, "ground_state": {"method": "r²SCAN", "program": "dft", "energy_above_hull_meV_per_atom": 0, "magnetic_order": "none"}, "notes_on_the_results": {"notes": ["The longitudinal e is largest in size along [111], at −0.08 C/m². Of that, −0.11 comes from the electrons with the atoms held, and +0.03 from the atoms' shifts.", "A plate's most nearly longitudinal thickness vibration has a coupling k² of up to 0.4%, with the plate's normal along [111]. Along it, the static permittivity with the cell held is 6.6, and the stiffness against stretching is 26 GPa. A shear thickness vibration's k² is up to 1.2%, with the normal along (x, y, z) = (0.71, 0.00, 0.71). Its motion is along (x, y, z) = (0.00, 1.00, 0.00), with an e of 0.07 C/m² in size and a stiffness at zero field of 7.2 GPa. The static permittivity along that normal is 6.6.", "In a film that its substrate holds in the plane, the transverse coefficient e₃₁,f, which is the charge on its faces for a stretch in the plane, is up to 0.08 C/m² in size, with the film's normal along (x, y, z) = (0.47, 0.47, 0.75). With that normal, e₃₁,f is +0.08 C/m² for a stretch along (x, y, z) = (0.71, −0.71, 0.00), against +0.05 for one across that. Of the +0.08, +0.11 comes from the electrons with the atoms held, and −0.03 from the atoms' shifts. The harvesting figure e₃₁,f²/ε is up to 0.11 GPa, with the normal along (x, y, z) = (0.47, 0.47, 0.75), where the film's relative permittivity is 6.6.", "In size, the largest longitudinal d is 5.6 pC/N, along [111]. The largest voltage coefficient g of a plate with electrodes on its faces, which is d over the free crystal's permittivity, both along its normal, is 95.3 mV m/N, along [111]. The largest shear coefficient of any cut is 9.7 pC/N in size, with the field along [001], and the shear in the plane normal to the field. The crystal isn't polar, so an equal pressure on all sides gives no polarisation.", "No total e here reaches 0.1 C/m², and two programs' values can differ by 0.02 C/m², so e and the figures that follow from it are rough.", "The remaining notes are on the crystal's structure and ground state.", "The ground state's band edges weren't searched for again with spin–orbit coupling, so its gap with that may be too wide."]}, "run_times": {"this_property": ["r²SCAN DFPT Γ-point phonons, permittivity and Born charges with their ground state (36 atoms, 3×3×3 k-mesh, further k-points of its own for the field's response): 4.2 min on 16 vCPUs (Intel Xeon).", "r²SCAN single point with Berry-phase polarisation (36 atoms, 3×3×3 k-mesh): 31 s on 4 vCPUs (Intel Xeon).", "r²SCAN single point with Berry-phase polarisation, 2 runs (36 atoms, 3×3×3 k-mesh): 26 to 30 s each on 16 vCPUs (Intel Xeon).", "Together these used 84 vCPU-minutes."]}}